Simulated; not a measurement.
{"formula": "ZnInGaO4", "space_group": "R3m", "property": "point defect", "of": {"defect": "Br on O's site", "site": ["O", "3a", 0, 0, 0.3553]}, "method": {"name": "r²SCAN supercell at one k-point, searched from several starting structures in PBEsol, relaxed in VASP, given its energies by single points in our DFT code, corrected for its size, and set against HSE06's band edges, with VASP's changes of energy in a larger supercell of 175 atoms", "program": "VASP 6.6.1 for the supercells' structures, with our DFT code for their energies, our DFT code for the band edges and the permittivity, and pydefect 0.10.1 for the correction", "known_error": "This sort of defect wasn't checked systematically, but donors' levels deeper than 0.1 eV were 0.4 eV from measured ones on average, and anion vacancies' 0.6 eV; formation energies were 0.5 eV off for Schottky and Frenkel pairs, nearly all in halides, and a like calculation of neutral oxygen vacancies was 0.8 eV off; those tests had no larger supercell. All those tests but the oxygen vacancies' had VASP's energies for the supercells, and not our DFT code's. The cells weren't relaxed again in our DFT code, which would usually change the energies only slightly."}, "notes": ["Only the nearest neighbours are listed, so longer bonds may be left out. An element's sites are numbered in the order in which the structure lists them. HSE06 often makes so wide a gap too narrow, by a few tenths of an eV or, in the widest, by over 2 eV, so levels may lie further from one edge or both than is given, and one just inside the true gap may be missed. The edges' error also passes into the formation energies of charged states, and of those with a shallow or localised carrier.", "The remaining notes are on the crystal's structure and ground state.", "The gap of an oxide of Zn, Cd, In or tetravalent Sn in r²SCAN is often half the real one."], "caution": "Some of these results are doubtful; see the notes after them.", "structure": {"cell": {"a": 3.311, "c": 25.764}, "sites": [["Zn", "3a", 0, 0, 0], ["In", "3a", 0, 0, 0.2157], ["Ga", "3a", 0, 0, 0.4316], ["O", "3a", 0, 0, 0.0977], ["O", "3a", 0, 0, 0.3553], ["O", "3a", 0, 0, 0.5074], ["O", "3a", 0, 0, 0.9235]], "relaxed_in": "r²SCAN", "starting_structure": "a calculated one from the Materials Project"}, "values": {"host_band_gap_eV": 3.01, "stable_charges": [1, 0], "further_charges_may_be_stable": true, "transition_levels": [{"charges": "+1/0", "above_valence_band_eV": 2.98, "below_conduction_band_eV": 0.03, "kind": "shallow donor"}], "formation_energy_with_fermi_level_at_valence_band_top_eV": {"+1": -1.2, "0": 1.78}, "formation_energy_with_fermi_level_in_mid_gap_eV": 0.31, "growth_for_these_energies": {"favours_the_defect": "most", "chemical_potentials_from_elements_at_0_K_eV": {"Br": -1.44, "O": -3.02}, "in_equilibrium_with": ["the phases into which the crystal would decompose, in its place", "solid In₂O₃ from the Materials Project", "solid ZnO from the Materials Project", "solid InBr from the Materials Project", "solid ZnBr₂ from the Materials Project"]}}, "ground_state": {"method": "r²SCAN", "program": "our DFT code", "energy_above_hull_meV_per_atom": 22, "magnetic_order": "none"}, "notes_on_the_results": {"notes": ["Charges from +1 to −1 were calculated, in a supercell of 63 atoms whose images lie 9.9 Å apart. There, at one mean-value k-point, away from Γ, VASP relaxed 30 defect structures with PBEsol, and then, with r²SCAN, the best at each charge that the defect held. A relaxation stops, often at its first step in the second functional, once it is predicted to gain under 4 meV more in the first or 8 meV in the second, and that gain is counted. One that runs out of steps may have up to 50 meV left. The size correction (after Kumagai and Oba) uses a static permittivity of 9.4 to 13.0 by axis. Each of three sites of O had its own search through the charges. The numbers here are for the site O2, on which the defect costs least in r²SCAN, to within 0.05 eV, at a charge of +1. Of the four sites that O has, only three were calculated.", "Aligned by the mean electrostatic potential, HSE06's valence-band top lies 0.96 eV below r²SCAN's, and its conduction-band bottom 0.29 eV above r²SCAN's, whose gap is 1.76 eV with the supercell's settings. Unless it is said below, a deep level stays put while those edges move, so its depth changes by that edge's shift.", "The formation energies and levels are from single points in our DFT code with r²SCAN, at the same k-point, on the structures that VASP relaxed: the perfect cell's and the defect's at a charge of +1. The elements' energies are our DFT code's too, as the chemical potentials are. The structures, the spins, the orbitals that decide which states count, the band masses and the changes in the larger supercell are VASP's. So are r²SCAN's own gap and band edges above. Any other structure's energy is VASP's, plus the two codes' difference at the nearest of those charges.", "With r²SCAN, VASP also relaxed the states that are stable or nearly so in a larger supercell, of 175 atoms whose images lie 12.8 Å apart, and corrected them likewise. That changed their energies by −0.22 eV at +1. The results include those changes, while the structures and any other state's energy are the first cell's. Counting from the valence-band top, the first cell alone gave (+1/0) shallow, about 0.029 eV from the conduction-band bottom by a hydrogen-like model. A still larger cell might move the formation energy by up to as much again, either way.", "The level (+1/0) is shallow: no deeper state of its electron was found by a search that began in PBEsol, and a hydrogen-like model with a calculated band mass of 0.23 free-electron masses binds it by roughly 0.029 eV.", "At a charge of +1, it has 3 Zn at 2.41 Å and 1 Ga at 2.53 Å, where O had 1 Ga at 1.97 Å and 3 Zn at 1.99 Å, and lies 0.3 Å off the site.", "These energies put the crystal 22 meV per atom above its competing phases of other formulas, which is within the functional's error, so it is taken as level with them, which narrows the chemical potentials' range or fixes them.", "At a charge of −1 the extra electrons spread widely from each of the search's usual starting structures that settled in PBEsol, whose conduction band lies too low. So four distorted starting structures were relaxed again at a k-point where that band lies 1.12 eV higher. None gave a settled structure with those electrons localised in the gap. A DX centre isn't ruled out.", "The levels on the other sites are only for information, and are from r²SCAN's energies in the first supercell, counted from HSE06's valence-band top. On O4 it costs 0.64 eV more in mid-gap, and has (+1/0) shallow, about 0.029 eV from the conduction-band bottom by a hydrogen-like model. On O1 it costs 3.07 eV more in mid-gap, and has (+1/0) shallow, about 0.029 eV from the conduction-band bottom by a hydrogen-like model.", "Br₂ and O₂ are taken as no richer than at 1000 K and 1 bar, and all else is at 0 K. With the Fermi level less than 1.20 eV above the valence-band top its energy is below zero, so it would form until it had pushed the Fermi level back. The supercell's shape and volume were held, and the strain around this Br reaches its images, so the formation energies may be too high or too low.", "The functionals r²SCAN, HSE06 and DD-RSH-CAM agree that this defect can turn positive (a donor level), and that it is stable at a charge of +1 and 0. A level counts here however deep it is, and needn't dope the crystal. Further charges may be stable in each. The one level that can be compared is (+1/0): r²SCAN, HSE06 and DD-RSH-CAM make it shallow by the same hydrogen-like model, and differ by under 1% of the gap. These results aren't independent: each hybrid starts from r²SCAN's structures and spins and tries no other charge, and r²SCAN takes HSE06's band edges. The programs differ too, since r²SCAN's energies are our DFT code's and a hybrid's are VASP's, which can account for part of any disagreement."]}, "run_times": {"this_property": ["Our DFT code, r²SCAN single point, 3 runs: from 4 s (7 atoms, 121 k-points) to 14 s (63 atoms, 1 k-point) on 4 vCPUs, summing to 32 s.", "Our DFT code, HSE06 single point with band energies (7 atoms, 121 k-points, bands at 3 k-points): 31 s on 16 vCPUs (AMD EPYC).", "Our DFT code, r²SCAN single point with band energies (7 atoms, 432 k-points, bands at 4 k-points): 5 s on 4 vCPUs (AMD EPYC).", "Our DFT code, r²SCAN DFPT Γ-point phonons, permittivity and Born charges with their ground state (7 atoms, 256 k-points, further k-points of its own for the field's response): 15 s on 16 vCPUs (AMD EPYC).", "pydefect, finite-size charge corrections, 28 runs: 2 to 3 s each on 4 vCPUs (AMD EPYC), summing to 68 s.", "Its runs, timed or not, include those on the perfect crystal, and any on an element, but not those behind its hull of competing phases."]}}